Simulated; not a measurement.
{"formula": "Y3Al5O12", "space_group": "Ia-3d", "property": "a dopant's or impurity's charge states, levels and formation energy", "of": {"defect": "Au on Y's site"}, "series": ["Guests on Y's site in Y3Al5O12 (Ia-3d)", "Au on Y's site in different crystals"], "results": {"r²SCAN": {"method": {"name": "r²SCAN supercell at one k-point, searched from several starting structures in PBEsol, corrected for its size, and set against HSE06's band edges", "program": "VASP 6.6.1 for the supercells and the alignment of the band edges, and our DFT code for the host's permittivities, gap in HSE06 and competing phases, with our own scripts for the search, the relaxations and the size correction", "known_error": "As it's run here, against 33 measured levels of 4d and 5d metals on a site (21 in Si or Ge), this method was 0.18 eV off on average, or 14% of the gap (35% at worst), and mostly too high, where guessing mid-gap is 26% off. Any that it didn't find in the gap (5) count as at its edge. That passed our mark. The tests of the method as it's run here weren't blind: the calculation, and our rules for which values count, were refined after results on those cases had been seen, though nothing was fitted to them. Localised holes have come out as much as 0.8 eV too deep, which for Zn in Ga₂O₃ was 108% of the measured depth. Formation energies were checked only for 8 interstitial 3d metals in Si, and were 0.43 eV (16%) from measured ones on average, and mostly too low.", "formation_energies": "They are VASP's, all lowered by 0.04 eV, which is our DFT code's difference from it on single points at a charge of −1, each with its own elements. That is because VASP's PAW files here are lighter."}, "values": {"host_band_gap_in_HSE06_eV": 6.25, "stable_charges": [2, 1, 0, -1, -2], "transition_levels": [{"charges": "+2/+1", "above_valence_band_eV": null, "below_conduction_band_eV": null}, {"charges": "+1/0", "rests_on": "the carrier's orbital in the distorted cell without it, which avoids self-interaction", "above_valence_band_eV": 1.52, "below_conduction_band_eV": 4.73, "kind": "hole localised at the defect"}, {"charges": "0/-1", "above_valence_band_eV": 2.62, "below_conduction_band_eV": 3.63}, {"charges": "-1/-2", "above_valence_band_eV": 3.78, "below_conduction_band_eV": 2.48}], "formation_energy_with_fermi_level_at_valence_band_top_eV": {"+2": 1.26, "+1": 1.8, "0": 3.33, "-1": 5.95, "-2": 9.72}, "formation_energy_with_fermi_level_in_mid_gap_eV": 2.82, "growth_for_these_energies": {"favours_the_defect": "most", "chemical_potentials_from_elements_at_0_K_eV": {"Au": 0.0, "Y": -8.43}, "in_equilibrium_with": ["elemental Au", "O₂ gas at 1000 K and 1 bar", "solid Al₂O₃ from the Materials Project"]}, "unpaired_electrons": {"+2": 2, "+1": 1, "0": 0, "-1": 1, "-2": 0}, "capture_of_a_carrier": {"charge_before": 0, "captures": "electron", "zero_phonon_line_eV": 3.63, "relaxation_energy_eV": 1.18, "mean_phonon_energy_meV": 67, "huang_rhys_factor": 17.7, "classical_barrier_to_nonradiative_capture_eV": 1.28, "emission_peak_if_radiative_eV": 2.45, "emission_width_at_300_K_eV": 0.71}}, "bader_charges": {"method": "Bader's partition of r²SCAN's density in our DFT code, on VASP's structures and spins, in units of e. They are usually much smaller than formal charges.", "by_the_cell's_charge": {"+2": {"guest": 1.37, "atom_that_it_replaces": 2.25, "nearest_neighbours": [{"element": "O", "count": 8, "mean_charge": -1.37, "in_the_perfect_crystal": -1.64}]}, "0": {"guest": 1.18, "atom_that_it_replaces": 2.25, "nearest_neighbours": [{"element": "O", "count": 4, "mean_charge": -1.4, "in_the_perfect_crystal": -1.64}]}, "−1": {"guest": 0.89, "atom_that_it_replaces": 2.25, "nearest_neighbours": [{"element": "O", "count": 8, "mean_charge": -1.57, "in_the_perfect_crystal": -1.64}]}, "−2": {"guest": 0.47, "atom_that_it_replaces": 2.25, "nearest_neighbours": [{"element": "Al", "count": 2, "mean_charge": 2.56, "in_the_perfect_crystal": 2.57}, {"element": "O", "count": 8, "mean_charge": -1.62, "in_the_perfect_crystal": -1.64}]}}}, "second_code": {"method": "Our DFT code repeated the stable states in r²SCAN as single points on VASP's structures and spins, with its own PAW files and its own energies of the elements. It then searched each for a lower electronic state, with the spin free and the atoms held. The structures, the band edges, any change in a larger supercell and any hydrogen-like estimate are taken from the first calculation, so those aren't checked. For a localised carrier only the closed shell at its structure was repeated, since its energy is taken from that.", "levels_above_valence_band": {"(+1/0)": {"VASP_eV": 1.52, "dft_eV": 1.5, "difference_as_percent_of_the_gap": -0.3}, "(0/−1)": {"VASP_eV": 2.62, "dft_eV": 2.66, "difference_as_percent_of_the_gap": 0.5}, "(−1/−2)": {"VASP_eV": 3.78, "dft_eV": 3.79, "difference_as_percent_of_the_gap": 0.1}}, "formation_energy_from_the_elements_in_mid_gap": {"VASP_eV": 11.29, "dft_eV": 11.25, "difference_as_percent": -0.3}, "search_by_charge": {"+2": "It found no state more than 0.05 eV lower.", "0": "It found no state more than 0.05 eV lower.", "−1": "It found no state more than 0.05 eV lower.", "−2": "It found no state more than 0.05 eV lower."}}, "g0w0": {"method": "Our DFT code ran G₀W₀ from r²SCAN, without spin–orbit coupling, on the host's own cell, with a k-mesh of 2×2×2, and on the defect's closed shells, with the supercell's 80 sites and one k-point. A closed shell's quasiparticle gives the level with the atoms held, and our own code corrects that for the cell's size, taking its charge as a point. VASP's energy of the relaxation that follows is added where an electron leaves, and subtracted where one arrives. A level that takes several electrons at once is the mean of its steps. These levels weren't converged in the cell's size or checked against measurements, and a d or f level can depend strongly on the functional from which G₀W₀ starts.", "host's_gap_eV": 7.38, "levels": {"(0/−1)": {"r²SCAN's_level_as_percent_of_HSE06's_gap": 42, "G₀W₀'s_level_above_its_valence_band_eV": 2.83, "as_percent_of_its_gap": 38, "steps": [{"from_charge": 0, "to_charge": -1, "G₀W₀'s_level_with_the_atoms_held_eV": 4.01, "r²SCAN's_relaxation_energy_eV": 1.18}]}, "(−1/−2)": {"r²SCAN's_level_as_percent_of_HSE06's_gap": 60, "G₀W₀'s_level_above_its_valence_band_eV": 4.13, "as_percent_of_its_gap": 56, "steps": [{"from_charge": -2, "to_charge": -1, "G₀W₀'s_level_with_the_atoms_held_eV": 3.03, "r²SCAN's_relaxation_energy_eV": 1.09}]}}}}, "HSE06": {"method": {"name": "HSE06 supercell at one k-point, with the atoms relaxed from where r²SCAN left them after a search in PBEsol, and also from where the other hybrid did, and corrected for its size", "program": "Our DFT code, after the semilocal runs in VASP 6.6.1, with our own scripts for the search, the relaxations and the size correction", "known_error": "As it's run here, against 33 measured levels of 4d and 5d metals on a site (21 in Si or Ge), this method was 0.12 eV off on average, or 10% of the gap (32% at worst), and mostly too high, where guessing mid-gap is 26% off. Any that it didn't find in the gap (6) count as at its edge. That passed our mark. The tests of the method as it's run here weren't blind: the calculation, and our rules for which values count, were refined after results on those cases had been seen, though nothing was fitted to them. It usually binds a localised hole less deeply than the study in r²SCAN does."}, "values": {"host_band_gap_eV": 6.28, "stable_charges": [2, 1, 0, -1, -2], "transition_levels": [{"charges": "+2/+1", "above_valence_band_eV": 0.37, "below_conduction_band_eV": 5.92}, {"charges": "+1/0", "above_valence_band_eV": 0.95, "below_conduction_band_eV": 5.33}, {"charges": "0/-1", "above_valence_band_eV": 2.53, "below_conduction_band_eV": 3.76}, {"charges": "-1/-2", "above_valence_band_eV": 3.58, "below_conduction_band_eV": 2.71}], "capture_of_a_carrier": {"charge_before": -2, "captures": "hole", "zero_phonon_line_eV": 3.58, "relaxation_energy_eV": 1.25, "mean_phonon_energy_meV": 54, "huang_rhys_factor": 23.0, "classical_barrier_to_nonradiative_capture_eV": 1.09, "emission_peak_if_radiative_eV": 2.33, "emission_width_at_300_K_eV": 0.69}}}, "DD-RSH-CAM": {"method": {"name": "DD-RSH-CAM supercell at one k-point, with the atoms relaxed from where r²SCAN left them after a search in PBEsol, and also from where the other hybrid did, and corrected for its size", "program": "Our DFT code, after the semilocal runs in VASP 6.6.1, with our own scripts for the search, the relaxations and the size correction", "known_error": "As it's run here, against 31 measured levels of 4d and 5d metals on a site (21 in Si or Ge), this method was 0.17 eV off on average, or 13% of the gap (32% at worst), and mostly too high, where guessing mid-gap is 25% off. Any that it didn't find in the gap (6) count as at its edge. That passed our mark. It gave no value for 2 more. The tests of the method as it's run here weren't blind: the calculation, and our rules for which values count, were refined after results on those cases had been seen, though nothing was fitted to them. Localised holes have come out over 1 eV too deep, which for Li in MgO is over 150% of the measured depth."}, "values": {"host_band_gap_eV": 8.08, "stable_charges": [2, 1, 0, -1, -2], "transition_levels": [{"charges": "+2/+1", "above_valence_band_eV": 1.74, "below_conduction_band_eV": 6.34}, {"charges": "+1/0", "above_valence_band_eV": 2.04, "below_conduction_band_eV": 6.04}, {"charges": "0/-1", "above_valence_band_eV": 3.36, "below_conduction_band_eV": 4.72}, {"charges": "-1/-2", "above_valence_band_eV": 4.58, "below_conduction_band_eV": 3.5}], "capture_of_a_carrier": {"charge_before": -2, "captures": "hole", "zero_phonon_line_eV": 4.58, "relaxation_energy_eV": 1.38, "mean_phonon_energy_meV": 56, "huang_rhys_factor": 24.4, "classical_barrier_to_nonradiative_capture_eV": 1.86, "emission_peak_if_radiative_eV": 3.2, "emission_width_at_300_K_eV": 0.73}}}}, "agreement": "The functionals r²SCAN, HSE06 and DD-RSH-CAM agree that this defect can turn positive (a donor level) or negative (an acceptor level), and that it is stable at a charge of +2, +1, 0, −1 and −2. A level counts here however deep it is, and needn't dope the crystal. Of the levels that can be compared, (+2/+1) differs most: HSE06 and DD-RSH-CAM put it 6% and 22% of the way up their gaps, and differ by 16% of the gap. Levels that aren't settled in r²SCAN are left out of this comparison, and may differ more. These results aren't independent: the hybrids start from r²SCAN's structures and spins, or from each other's, and try no other charge, and r²SCAN takes HSE06's band edges.", "formation_energy_from_the_elements_in_mid_gap": {"about": "The guest comes from its element at 0 K, and any atom that it replaces returns to its own, so no compound limits their chemical potentials. The Fermi level is in the middle of HSE06's gap, and each method has its own lowest charge there. The elements have r²SCAN's structures and magnetic orders in each method, but for weak moments and moves worth under 0.05 eV, and any change that r²SCAN found in a larger supercell is added in each. Unless it's noted otherwise, the r²SCAN and rev-vdW-DF2 values are VASP's, shifted by our DFT code's difference from it on single points in r²SCAN. The HSE06 value comes from the same code and supercells as its levels, with no dispersion forces. The rev-vdW-DF2 value comes from single points in VASP on r²SCAN's structures and spins, at each charge within 0.5 eV of the lowest in r²SCAN. HSE06's and rev-vdW-DF2's formation energies haven't been checked against measurements. HSE06's value rests on elemental Y, and a hybrid is poorly suited to a metal with partly filled d bands.", "r²SCAN": {"program": "VASP, shifted towards our DFT code", "charge": -1, "energy_eV": 11.25}, "HSE06": {"program": "our DFT code", "charge": -1, "energy_eV": 11.3, "by_charge_with_fermi_level_at_valence_band_top_eV": {"+2": 10.6, "+1": 10.97, "0": 11.92, "−1": 14.45, "−2": 18.02}}, "rev-vdW-DF2": {"program": "VASP, shifted towards our DFT code", "charge": -1, "energy_eV": 10.92}, "agreement": {"on_the_sign": "they agree", "spread_eV": 0.38, "spread_as_percent_of_the_mean_size": 3}}, "explaining_quantities": {"about": "These are for the first supercell, and the charges that came out stable, except those whose energy is only an estimate. Each functional relaxes from the last one's structure, and stops once it's predicted to gain under 8 meV more (16 in r²SCAN, after its first step), so distances may be a few hundredths of an Å off its own minimum, or still the last one's. One k-point can split bonds that should be equal, by as much as 6% for a soft centre in a narrow gap, and so a splitting of that size doesn't show a real distortion. A guest's move off its site may be false too. Orbitals are Kohn–Sham ones at the supercell's one k-point, which misses the band edges, and count from that functional's own valence-band top with no correction for the cell's charge, so they aren't transition levels. The nearest atoms needn't all be bonded.", "host_band_edges_on_r²SCAN's_structure_with_the_mean_potentials_aligned": {"r²SCAN": {"valence_band_top_eV": 0.0, "conduction_band_bottom_eV": 5.12}, "HSE06": {"valence_band_top_eV": -0.83, "conduction_band_bottom_eV": 5.42}}, "host_static_permittivity_in_r²SCAN_principal_values": [11.2, 11.2, 11.2], "r²SCAN": {"moments_and_shares": "within VASP's atomic spheres", "nearest_atoms_of_the_replaced_atom_Å": {"O": [2.31, 2.31, 2.31, 2.31, 2.44, 2.44, 2.44, 2.44]}, "by_charge": {"+2": {"no_atom_moved_in_this_functional": true, "nearest_atoms_Å": {"O": [2.12, 2.12, 2.12, 2.12, 2.55, 2.56, 2.56, 2.56]}, "guest_off_its_site_Å": 0.0, "largest_move_of_a_host_atom_Å": 0.23, "the_cell's_moment_μB": 2, "moment_on_the_guest_μB": 0.39, "highest_filled_orbital": {"eV": -0.15, "percent_on_the_guest": 2}, "lowest_empty_orbital": {"eV": 0.28, "percent_on_the_guest": 18}}, "+1": {"nearest_atoms_Å": {"O": [2.09, 2.1, 2.14, 2.15, 2.47, 2.5, 2.66, 2.67]}, "guest_off_its_site_Å": 0.03, "largest_move_of_a_host_atom_Å": 0.24, "percent_of_the_trapped_carrier_on_the_guest": 46}, "0": {"no_atom_moved_in_this_functional": true, "nearest_atoms_Å": {"O": [2.08, 2.08, 2.21, 2.21, 2.57, 2.58, 2.78, 2.78]}, "guest_off_its_site_Å": 0.13, "largest_move_of_a_host_atom_Å": 0.24, "the_cell's_moment_μB": 0, "highest_filled_orbital": {"eV": 0.7, "percent_on_the_guest": 37}, "lowest_empty_orbital": {"eV": 1.87, "percent_on_the_guest": 49}}, "-1": {"nearest_atoms_Å": {"O": [2.24, 2.25, 2.36, 2.36, 2.58, 2.58, 2.73, 2.73]}, "guest_off_its_site_Å": 0.1, "largest_move_of_a_host_atom_Å": 0.22, "the_cell's_moment_μB": 1, "moment_on_the_guest_μB": 0.52, "highest_filled_orbital": {"eV": 1.46, "percent_on_the_guest": 48}, "lowest_empty_orbital": {"eV": 2.51, "percent_on_the_guest": 59}}, "-2": {"nearest_atoms_Å": {"O": [2.48, 2.48, 2.49, 2.49, 2.62, 2.64, 2.64, 2.65], "Al": [2.96, 2.96]}, "guest_off_its_site_Å": 0.02, "largest_move_of_a_host_atom_Å": 0.2, "the_cell's_moment_μB": 0, "highest_filled_orbital": {"eV": 2.49, "percent_on_the_guest": 68}, "lowest_empty_orbital": {"eV": 5.44, "percent_on_the_guest": 4}}}}, "HSE06": {"moments_and_shares": "Hirshfeld's and Voronoi's, in our DFT code", "nearest_atoms_of_the_replaced_atom_Å": {"O": [2.3, 2.3, 2.31, 2.31, 2.44, 2.44, 2.44, 2.44]}, "by_charge": {"+2": {"nearest_atoms_Å": {"O": [2.06, 2.06, 2.08, 2.08, 2.52, 2.52, 2.68, 2.69]}, "guest_off_its_site_Å": 0.13, "largest_move_of_a_host_atom_Å": 0.37, "the_cell's_moment_μB": 2, "moment_on_the_guest_μB": 0.31, "highest_filled_orbital": {"eV": 0.05, "percent_on_the_guest": 3}, "lowest_empty_orbital": {"eV": 1.56, "percent_on_the_guest": 10}}, "+1": {"nearest_atoms_Å": {"O": [2.07, 2.07, 2.1, 2.1, 2.49, 2.5, 2.7, 2.7]}, "guest_off_its_site_Å": 0.02, "largest_move_of_a_host_atom_Å": 0.27, "the_cell's_moment_μB": 1, "moment_on_the_guest_μB": 0.31, "highest_filled_orbital": {"eV": 0.29, "percent_on_the_guest": 10}, "lowest_empty_orbital": {"eV": 1.7, "percent_on_the_guest": 32}}, "0": {"nearest_atoms_Å": {"O": [2.09, 2.09, 2.09, 2.1, 2.7, 2.7, 2.71, 2.72]}, "guest_off_its_site_Å": 0.0, "largest_move_of_a_host_atom_Å": 0.27, "the_cell's_moment_μB": 0, "highest_filled_orbital": {"eV": 0.69, "percent_on_the_guest": 27}, "lowest_empty_orbital": {"eV": 3.45, "percent_on_the_guest": 45}}, "-1": {"nearest_atoms_Å": {"O": [2.22, 2.22, 2.34, 2.34, 2.58, 2.58, 2.74, 2.74]}, "guest_off_its_site_Å": 0.11, "largest_move_of_a_host_atom_Å": 0.22, "the_cell's_moment_μB": 1, "moment_on_the_guest_μB": 0.55, "highest_filled_orbital": {"eV": 1.5, "percent_on_the_guest": 38}, "lowest_empty_orbital": {"eV": 3.85, "percent_on_the_guest": 55}}, "-2": {"nearest_atoms_Å": {"O": [2.47, 2.48, 2.48, 2.48, 2.64, 2.65, 2.65, 2.65], "Al": [2.95, 2.96]}, "guest_off_its_site_Å": 0.01, "largest_move_of_a_host_atom_Å": 0.21, "the_cell's_moment_μB": 0, "highest_filled_orbital": {"eV": 2.4, "percent_on_the_guest": 56}, "lowest_empty_orbital": {"eV": 6.6, "percent_on_the_guest": 4}}}}, "DD-RSH-CAM": {"moments_and_shares": "Hirshfeld's and Voronoi's, in our DFT code", "nearest_atoms_of_the_replaced_atom_Å": {"O": [2.3, 2.3, 2.3, 2.3, 2.46, 2.46, 2.46, 2.46]}, "by_charge": {"+2": {"nearest_atoms_Å": {"O": [2.03, 2.03, 2.08, 2.08, 2.72, 2.72, 2.72, 2.72]}, "guest_off_its_site_Å": 0.08, "largest_move_of_a_host_atom_Å": 0.41, "the_cell's_moment_μB": 2, "moment_on_the_guest_μB": 0.08, "highest_filled_orbital": {"eV": 0.09, "percent_on_the_guest": 7}, "lowest_empty_orbital": {"eV": 4.17, "percent_on_the_guest": 8}}, "+1": {"nearest_atoms_Å": {"O": [2.03, 2.06, 2.06, 2.09, 2.71, 2.71, 2.72, 2.73]}, "guest_off_its_site_Å": 0.03, "largest_move_of_a_host_atom_Å": 0.37, "the_cell's_moment_μB": 1, "moment_on_the_guest_μB": 0.04, "highest_filled_orbital": {"eV": 0.49, "percent_on_the_guest": 19}, "lowest_empty_orbital": {"eV": 4.31, "percent_on_the_guest": 6}}, "0": {"nearest_atoms_Å": {"O": [2.07, 2.07, 2.07, 2.08, 2.73, 2.73, 2.73, 2.74]}, "guest_off_its_site_Å": 0.01, "largest_move_of_a_host_atom_Å": 0.28, "the_cell's_moment_μB": 0, "highest_filled_orbital": {"eV": 0.64, "percent_on_the_guest": 23}, "lowest_empty_orbital": {"eV": 5.43, "percent_on_the_guest": 46}}, "-1": {"nearest_atoms_Å": {"O": [2.21, 2.21, 2.33, 2.33, 2.6, 2.6, 2.76, 2.76]}, "guest_off_its_site_Å": 0.11, "largest_move_of_a_host_atom_Å": 0.22, "the_cell's_moment_μB": 1, "moment_on_the_guest_μB": 0.59, "highest_filled_orbital": {"eV": 1.36, "percent_on_the_guest": 32}, "lowest_empty_orbital": {"eV": 5.94, "percent_on_the_guest": 59}}, "-2": {"nearest_atoms_Å": {"O": [2.47, 2.47, 2.47, 2.48, 2.66, 2.67, 2.67, 2.67], "Al": [2.96, 2.96]}, "guest_off_its_site_Å": 0.01, "largest_move_of_a_host_atom_Å": 0.21, "the_cell's_moment_μB": 0, "highest_filled_orbital": {"eV": 2.36, "percent_on_the_guest": 52}, "lowest_empty_orbital": {"eV": 8.41, "percent_on_the_guest": 3}}}}}, "structure": {"host": {"relaxed_in": "r²SCAN", "relaxed_by": "our DFT code", "cell": {"a": 12.01}, "sites": [["Y", "24c", 0.125, 0, 0.25], ["Al", "16a", 0, 0, 0], ["Al", "24d", 0.375, 0, 0.25], ["O", "96h", 0.0307, 0.0504, 0.649]], "starting_structure": "a measured one from the Crystallography Open Database"}, "defect_in_r²SCAN": {"supercell_vectors_Å": [[6.005, 6.005, -6.005], [6.005, 6.005, 6.005], [6.005, -6.005, -6.005]], "the_16_nearest_atoms_from_the_guest_by_charge_Å": {"+2": [["O", -1.69, 0.66, -1.1], ["O", -1.69, -0.66, 1.1], ["O", 1.69, 1.1, -0.66], ["O", 1.69, -1.1, 0.66], ["O", -0.26, -2.51, -0.41], ["O", -0.26, 2.51, 0.41], ["O", 0.26, -0.41, -2.51], ["O", 0.26, 0.41, 2.51], ["Al", -2.96, 0.0, 0.0], ["Al", 2.96, 0.0, 0.0], ["Al", -1.49, -0.01, -3.04], ["Al", 1.49, -3.04, -0.01], ["Al", -1.49, 0.01, 3.04], ["Al", 1.49, 3.04, 0.01], ["Al", -1.54, -3.01, -1.53], ["Y", -1.47, 3.06, -1.5]], "+1": [["O", 1.65, 1.11, -0.64], ["O", 1.66, -1.12, 0.63], ["O", -1.72, -0.67, 1.08], ["O", -1.72, 0.67, -1.1], ["O", 0.23, 0.41, 2.43], ["O", 0.23, -0.41, -2.46], ["O", -0.31, 2.61, 0.38], ["O", -0.31, -2.62, -0.4], ["Al", 2.92, 0.0, -0.01], ["Al", -2.98, 0.0, -0.01], ["Al", -1.51, 0.02, 3.01], ["Al", -1.51, -0.02, -3.02], ["Al", 1.42, -3.07, -0.03], ["Al", 1.43, 3.08, 0.01], ["Al", 1.49, 1.53, 2.99], ["Al", 1.49, -1.53, -3.01]], "0": [["O", -1.67, -0.7, 1.02], ["O", 1.67, 1.02, -0.71], ["O", -1.73, 0.57, -1.26], ["O", 1.73, -1.26, 0.57], ["O", 0.29, 0.3, 2.53], ["O", -0.29, 2.54, 0.3], ["O", -0.29, -2.72, -0.48], ["O", 0.29, -0.47, -2.73], ["Al", -2.93, -0.08, -0.11], ["Al", 2.93, -0.11, -0.08], ["Al", -1.46, -0.06, 2.95], ["Al", 1.46, 2.96, -0.07], ["Al", 1.46, -3.11, -0.11], ["Al", -1.46, -0.11, -3.12], ["Al", 1.53, 1.44, 2.96], ["Al", -1.53, 2.97, 1.43]], "-1": [["O", 1.81, 1.13, -0.69], ["O", -1.81, -0.69, 1.13], ["O", 1.87, -1.31, 0.58], ["O", -1.87, 0.58, -1.32], ["O", 0.28, 0.31, 2.55], ["O", -0.28, 2.55, 0.31], ["O", -0.28, -2.68, -0.45], ["O", 0.28, -0.45, -2.68], ["Al", 2.95, -0.08, -0.07], ["Al", -2.95, -0.07, -0.08], ["Al", 1.48, 2.94, -0.06], ["Al", -1.48, -0.06, 2.94], ["Al", 1.48, -3.08, -0.08], ["Al", -1.48, -0.08, -3.08], ["Y", 1.48, -1.55, 2.92], ["Y", -1.48, 2.92, -1.56]], "-2": [["O", -2.01, -0.66, 1.29], ["O", 2.01, -1.3, 0.64], ["O", -2.0, 0.67, -1.32], ["O", 2.01, 1.31, -0.68], ["O", 0.27, 0.39, 2.57], ["O", -0.27, -2.59, -0.4], ["O", -0.26, 2.6, 0.37], ["O", 0.27, -0.38, -2.6], ["Al", -2.96, 0.0, -0.02], ["Al", 2.96, 0.0, -0.02], ["Al", -1.5, 0.0, 2.98], ["Al", 1.5, -3.0, -0.02], ["Al", 1.51, 3.0, -0.02], ["Al", -1.5, 0.0, -3.02], ["Y", 1.49, -1.47, 2.93], ["Y", -1.48, -2.94, 1.46]]}}}, "notes": {"on all the methods": ["Charges from +2 to −2 were calculated, in a supercell of 80 atoms whose images lie 10.4 Å apart. There, at one mean-value k-point, away from Γ, VASP relaxed 54 defect structures with PBEsol, and then, with r²SCAN, the best at each charge that the defect held. A relaxation stops, often at its first step in the second functional, once it is predicted to gain under 4 meV more in the first or 8 meV in the second (16 after its first step), and that gain is counted. One that runs out of steps may have up to 50 meV left. The size correction (after Kumagai and Oba) uses a static permittivity of 11.2. Of the structures in PBEsol, 28 began from random distortions, at charges of +2, +1, 0, −1 and −2. Where PBEsol left other forms near the best there, the lowest few were relaxed in r²SCAN too. Last, two in PBEsol began from the best structure of a nearby charge. That stage found no clearly lower state that is counted.", "With r²SCAN, VASP also ran the states that are stable or nearly so in a larger supercell, of 160 atoms whose images lie 12.0 Å apart, but not every run there finished and came to rest. So they all keep the first cell's energies.", "An electron that might trap itself beside it wasn't sought.", "Only the nearest neighbours are listed, so longer bonds may be left out.", "Every value leaves out spin–orbit coupling, which in r²SCAN hardly changes the host's gap. It is strong in the 5d shell of Au, so any level or spin that involves that shell is less sure.", "The host was relaxed with its symmetry kept. On a coarser k-mesh that both codes took, VASP's gap with the supercell's PAW files differs from our DFT code's in HSE06 by +0.012 eV (+0.2%).", "DD-RSH-CAM's share of exact exchange comes from the electronic permittivity in r²SCAN, and wasn't made self-consistent. Fitted to the screening in the random-phase approximation on r²SCAN's bands, its inverse range is 1.45 Å⁻¹.", "The search can still miss a lower structure. In 91 settled defects of a random sample, twelve further random starting structures at each charge that they held lowered the least energy at some Fermi level by over 0.1 eV in 11, in r²SCAN's first supercell. The median of those falls was 0.4 eV (17% of the gap), and the largest 1.9 eV. Counting unstable charges too, 27 of 424 states fell by over 0.1 eV. This record's values include no such further random structures.", "To scale any error here, 0.1 eV is 1.6% of this crystal's gap in HSE06. The tests and other runs of ours that the methods' notes cite mostly used earlier builds of the programs."], "on r²SCAN": ["Aligned by the mean electrostatic potential, HSE06's valence-band top lies 0.83 eV below r²SCAN's, and its conduction-band bottom 0.31 eV above r²SCAN's, whose gap is 5.12 eV with the supercell's settings. Unless it is said below, a deep level stays put while those edges move, so its depth changes by that edge's shift.", "The level (+2/+1) isn't settled, since if the localised hole comes out too deep, it comes out too near the valence band. The crossing (+2/0) doesn't depend on that, and lies 1.03 eV above the valence-band top. At the level (+1/0) the hole is localised on a single Au (one with 4 O neighbours). Its energy is taken from the orbital that it empties, in the distorted cell with that orbital filled, since r²SCAN would spread it out, and moves with the valence-band top from r²SCAN to HSE06.", "At a charge of 0, it has 6 O at 2.08 to 2.58 Å, where Y had 8 O at 2.31 to 2.44 Å (of which 2 O are now 2.78 Å away). At a charge of −1, with one unpaired electron and 53% of the atoms' spin on one Au, it has 8 O at 2.24 to 2.73 Å, where Y had 8 O at 2.31 to 2.44 Å. At a charge of +2, with two unpaired electrons and 75% of the atoms' spin on one Au and four O, it has 8 O at 2.12 to 2.56 Å, where Y had 8 O at 2.31 to 2.44 Å. At a charge of −2, it has 8 O at 2.48 to 2.65 Å and 2 Al at 2.96 Å, where Y had 8 O at 2.31 to 2.44 Å and 2 Al at 3.00 Å. At a charge of +1 the defect has the localised hole. 46% of its orbital is on one Au, with 35% in all on two O nearby. The Au's 4 bonds to O, of 2.08 to 2.21 Å, change by between −0.11 and +0.06 Å. Farther out, two O at 2.57 to 2.78 Å move most, by 0.19 Å.", "At a charge of 0 the defect can capture an electron from the conduction-band bottom, which frees 3.63 eV. The atoms then move, by 1.9 amu^½ Å in mass-weighted distance, and give 1.18 eV to phonons, so the emission peaks at 2.45 eV. Of that relaxation, 0.41 eV is the correction for the cell's size, mostly for the ions' polarisation beyond it. The motion and its forces are only those within the cell. By the forces that set off that motion, the phonons' mean energy is 67 meV, and so the Huang–Rhys factor is 18. That makes the band 0.66 eV wide at half its height in the cold, and 0.71 eV at 300 K. The two states' parabolas cross 1.3 eV up, which is the classical barrier to capture without light. Any error in HSE06's gap passes into these energies. Stiff modes rule the phonons' mean energy, so the Huang–Rhys factor is a lower bound. This isn't the light of a transition within Au's own d or f shells, which wasn't calculated. The electron is taken from its band's edge, though by this method it first traps itself in this crystal, by perhaps 0.25 eV, which would lower the zero-phonon line by as much. In our tests of an earlier version of this method in GaN, emission peaks were 0.15 to 0.9 eV too low, or 4 to 26% of its gap.", "Where Au has a partly filled d or f shell, its levels are less sure, since r²SCAN misplaces such a shell.", "By this method a hole also traps itself in the perfect crystal, by 0.66 eV, so no more than the rest of its depth binds it to the defect.", "These numbers aren't settled, and are only for information. Counted from the valence-band top, the runs put the level (+2/+1) at 0.54 eV.", "O₂ is taken as no richer than at 1000 K and 1 bar, and all else is at 0 K. With the Fermi level less than 1.39 eV below the conduction-band bottom its energy is below zero, so it would form until it had pushed the Fermi level back.", "The charge +1 may not be stable, since its hole moves with a band edge that may lie far beyond HSE06's. HSE06 often makes so wide a gap too narrow, by a few tenths of an eV or, in the widest, by over 2 eV, so levels may lie further from one edge or both than is given, and one just inside the true gap may be missed. The edges' error also passes into the formation energies of charged states, and of those with a shallow or localised carrier.", "The chemical potentials rest on energies at 0 K in r²SCAN, by our DFT code, of the elements, the host and any competing phases, each relaxed within its symmetry and searched for lower magnetic states in small cells. Those phases were picked from lists of known and predicted crystals by earlier calculations and learned potentials' estimates, so one may have been missed. Unmeasured cells that seem to be only the host with a little of the guest weren't counted."], "on HSE06": ["Our DFT code then relaxed the perfect cell and eight of the defect's structures in HSE06, on the same lattice. The perfect cell's atoms moved by up to 0.01 Å, which gained 0.02 eV, and the defect's structures were given the same moves beforehand. The valence-band top and the gap of 6.28 eV are HSE06's by our DFT code for the crystal's own cell, whose atoms were relaxed likewise, but on a k-mesh and with its symmetry kept. That widened the gap by 0.03 eV.", "At each structure's end our DFT code searched for a lower electronic state, with the net spin free. The atoms were held in that search, so it can miss a state that is lower only once they have moved. For the states that count it found none more than 0.03 eV lower.", "At a charge of +2 the defect was also relaxed from the structure and spin that it has in DD-RSH-CAM, which gave the state that counts, whose gain on relaxing is from there. At a charge of +1 the defect was also relaxed from the structure and spin that it has in DD-RSH-CAM, which gave no clearly lower state that it holds tightly.", "As the Fermi level rises through the gap, the defect's charge goes from +2 to +1, then 0, then −1, then −2. (+2/+1) lies 0.37 eV above the valence-band top and 5.92 eV below the conduction-band bottom. (+1/0) lies 0.95 eV above the valence-band top and 5.33 eV below the conduction-band bottom. (0/−1) lies 2.53 eV above the valence-band top and 3.76 eV below the conduction-band bottom. (−1/−2) lies 3.58 eV above the valence-band top and 2.71 eV below the conduction-band bottom.", "Counting from the valence-band top, the study from r²SCAN's energies, in HSE06's gap of 6.25 eV on r²SCAN's structure, has (+2/+1) unsettled at 0.54 eV; (+1/0) at 1.52 eV; (0/−1) at 2.62 eV; (−1/−2) at 3.78 eV. That study's energy at a charge of +1 isn't plain r²SCAN's, whose self-interaction tends to spread a carrier. The trapped hole's energy is taken from its orbital, as calculated in the same structure without that carrier.", "At a charge of 0, it has 4 O at 2.09 Å, where Y had 8 O at 2.30 to 2.44 Å (of which 4 O are now 2.71 Å away). At a charge of +1, with one unpaired electron and 79% of the atoms' spin on one Au and two O, it has 6 O at 2.07 to 2.50 Å, where Y had 8 O at 2.30 to 2.44 Å (of which 2 O are now 2.70 Å away). At a charge of −1, with one unpaired electron and 55% of the atoms' spin on one Au, it has 6 O at 2.22 to 2.58 Å, where Y had 8 O at 2.30 to 2.44 Å (of which 2 O are now 2.74 Å away). At a charge of +2, with two unpaired electrons and 73% of the atoms' spin on two O and one Au, it has 6 O at 2.06 to 2.52 Å, where Y had 8 O at 2.30 to 2.44 Å (of which 2 O are now 2.69 Å away). At a charge of −2, it has 8 O at 2.47 to 2.65 Å and 2 Al at 2.95 Å, where Y had 8 O at 2.30 to 2.44 Å and 2 Al at 3.00 Å.", "The defect's own relaxation in HSE06 gained 0.12 eV at +2, 0.08 eV at +1, 0.06 eV at 0, 0.01 eV at −1 and 0.01 eV at −2. With self-interaction taken out, the study in r²SCAN traps a hole 1.52 eV from the valence-band top, at a charge of +1. Methods can differ by half an eV or more on such a carrier, even on one structure.", "At a charge of −2 the defect can capture a hole from the valence-band top, which frees 3.58 eV. The atoms then move, by 2.5 amu^½ Å in mass-weighted distance, and give 1.25 eV to phonons, so the emission peaks at 2.33 eV. Of that relaxation, 0.43 eV is the correction for the cell's size, mostly for the ions' polarisation beyond it. The motion and its forces are only those within the cell. By the forces that set off that motion, the phonons' mean energy is 54 meV, and so the Huang–Rhys factor is 23. That makes the band 0.61 eV wide at half its height in the cold, and 0.69 eV at 300 K. The two states' parabolas cross 1.1 eV up, which is the classical barrier to capture without light. Any error in HSE06's gap passes into these energies. Stiff modes rule the phonons' mean energy, so the Huang–Rhys factor is a lower bound. This isn't the light of a transition within Au's own d or f shells, which wasn't calculated. This hybrid's light, as it's calculated here, wasn't checked against measurement.", "Where Au has a partly filled d or f shell, its levels are less sure, since its starting structures and spins come from semilocal functionals, and a hybrid too can misplace such a shell.", "In the study in r²SCAN, the last hole at a charge of +2 is bound hardly more deeply, if at all, than one that traps itself in the perfect crystal, which gains 0.66 eV with its self-interaction avoided. So it may belong or pass to the host, and that charge may not be stable. HSE06 often makes so wide a gap too narrow, by a few tenths of an eV or, in the widest, by over 2 eV, so levels may lie further from one edge or both than is given, and one just inside the true gap may be missed.", "The search can miss holes that are trapped on separate anions, and the hybrid was given a further start for them only where its notes say so, on one choice of atoms. So a state with several holes may lie lower than any here, by some tenths of an eV or more, which would move or add levels on the valence band's side."], "on DD-RSH-CAM": ["Our DFT code then relaxed the perfect cell and eight of the defect's structures in DD-RSH-CAM, on the same lattice. The perfect cell's atoms moved by up to 0.02 Å, which gained 0.08 eV, and the defect's structures were given the same moves beforehand. The valence-band top and the gap of 8.08 eV are DD-RSH-CAM's by our DFT code for the crystal's own cell, whose atoms were relaxed likewise, but on a k-mesh and with its symmetry kept. That widened the gap by 0.01 eV. DD-RSH-CAM's share of exact exchange falls from 100% at short range to 29% at long range, which is the inverse of the crystal's electronic permittivity, and is half way between at 0.3 Å.", "At each structure's end our DFT code searched for a lower electronic state, with the net spin free. The atoms were held in that search, so it can miss a state that is lower only once they have moved. For the states that count it found none more than 0.03 eV lower.", "At a charge of +2 the defect was also relaxed from the structure and spin that it has in HSE06, which gave no clearly lower state that it holds tightly. At a charge of +1 the defect was also relaxed from the structure and spin that it has in HSE06, which gave no clearly lower state that it holds tightly.", "As the Fermi level rises through the gap, the defect's charge goes from +2 to +1, then 0, then −1, then −2. (+2/+1) lies 1.74 eV above the valence-band top and 6.34 eV below the conduction-band bottom. (+1/0) lies 2.04 eV above the valence-band top and 6.04 eV below the conduction-band bottom. (0/−1) lies 3.36 eV above the valence-band top and 4.72 eV below the conduction-band bottom. (−1/−2) lies 4.58 eV above the valence-band top and 3.50 eV below the conduction-band bottom.", "Counting from the valence-band top, the study from r²SCAN's energies, in HSE06's gap of 6.3 eV, has (+2/+1) unsettled at 0.54 eV; (+1/0) at 1.52 eV; (0/−1) at 2.62 eV; (−1/−2) at 3.78 eV. That puts (+1/0) 4.73 eV, (0/−1) 3.63 eV and (−1/−2) 2.48 eV below HSE06's conduction-band bottom. That study's energy at a charge of +1 isn't plain r²SCAN's, whose self-interaction tends to spread a carrier. The trapped hole's energy is taken from its orbital, as calculated in the same structure without that carrier.", "At a charge of 0, it has 4 O at 2.07 Å, where Y had 8 O at 2.30 to 2.46 Å (of which 4 O are now 2.73 Å away). At a charge of +1, with one unpaired electron and 77% of the atoms' spin on one O, it has 4 O at 2.03 to 2.09 Å, where Y had 8 O at 2.30 to 2.46 Å (of which 4 O are now 2.72 Å away). At a charge of −1, with one unpaired electron and 58% of the atoms' spin on one Au, it has 6 O at 2.21 to 2.60 Å, where Y had 8 O at 2.30 to 2.46 Å (of which 2 O are now 2.76 Å away). At a charge of +2, with two unpaired electrons and 78% of the atoms' spin on two O, it has 4 O at 2.03 to 2.08 Å, where Y had 8 O at 2.30 to 2.46 Å (of which 4 O are now 2.72 Å away). At a charge of −2, it has 8 O at 2.47 to 2.67 Å and 2 Al at 2.96 Å, where Y had 8 O at 2.30 to 2.46 Å and 2 Al at 3.00 Å.", "The defect's own relaxation in DD-RSH-CAM gained 1.03 eV at +2, 0.41 eV at +1, 0.12 eV at 0, 0.01 eV at −1 and 0.01 eV at −2. With self-interaction taken out, the study in r²SCAN traps a hole 1.52 eV from the valence-band top, at a charge of +1. Methods can differ by half an eV or more on such a carrier, even on one structure.", "At a charge of −2 the defect can capture a hole from the valence-band top, which frees 4.58 eV. The atoms then move, by 2.6 amu^½ Å in mass-weighted distance, and give 1.38 eV to phonons, so the emission peaks at 3.20 eV. Of that relaxation, 0.44 eV is the correction for the cell's size, mostly for the ions' polarisation beyond it. The motion and its forces are only those within the cell. By the forces that set off that motion, the phonons' mean energy is 56 meV, and so the Huang–Rhys factor is 24. That makes the band 0.66 eV wide at half its height in the cold, and 0.73 eV at 300 K. The two states' parabolas cross 1.9 eV up, which is the classical barrier to capture without light. Any error in DD-RSH-CAM's gap passes into these energies. Stiff modes rule the phonons' mean energy, so the Huang–Rhys factor is a lower bound. This isn't the light of a transition within Au's own d or f shells, which wasn't calculated. This hybrid's light, as it's calculated here, wasn't checked against measurement.", "Where Au has a partly filled d or f shell, its levels are less sure, since its starting structures and spins come from semilocal functionals, and a hybrid too can misplace such a shell.", "In the study in r²SCAN, the last hole at a charge of +2 is bound hardly more deeply, if at all, than one that traps itself in the perfect crystal, which gains 0.66 eV with its self-interaction avoided. So it may belong or pass to the host, and that charge may not be stable. In our tests on oxides of Zn, Cd or main-group metals, DD-RSH-CAM's gap was usually wider than the measured one, in nine of them by 0.7 eV on average. So this gap may be too wide, and levels may lie nearer one edge or both than is given.", "The search can miss holes that are trapped on separate anions, and the hybrid was given a further start for them only where its notes say so, on one choice of atoms. So a state with several holes may lie lower than any here, by some tenths of an eV or more, which would move or add levels on the valence band's side."]}, "run_times": ["HSE06 single point, with a search for lower states, in our DFT code, 2 runs (80 atoms): 205 to 398 s each on 8 vCPUs (AMD EPYC).", "HSE06 relaxation, with a search for lower states, in our DFT code, 9 runs (80 atoms): 130 to 2,166 s each on 8 vCPUs (AMD EPYC, Intel Xeon).", "HSE06 band edges of the host in our DFT code (80 atoms): 66 s on 16 vCPUs (AMD EPYC).", "HSE06 relaxation of the host's own cell in our DFT code (80 atoms): 94 s on 8 vCPUs (AMD EPYC).", "HSE06 band edges of the host in our DFT code (80 atoms): 434 s on 8 vCPUs (Intel Xeon).", "DD-RSH-CAM single point, with a search for lower states, in our DFT code, 2 runs (80 atoms): 325 to 856 s each on 8 vCPUs (AMD EPYC, Intel Xeon).", "DD-RSH-CAM relaxation, with a search for lower states, in our DFT code, 9 runs (80 atoms): 237 to 5,953 s each on 8 vCPUs (AMD EPYC, Intel Xeon).", "DD-RSH-CAM band edges of the host in our DFT code (80 atoms): 80 s on 16 vCPUs (AMD EPYC).", "DD-RSH-CAM relaxation of the host's own cell in our DFT code (80 atoms): 570 s on 8 vCPUs (Intel Xeon).", "DD-RSH-CAM band edges of the host in our DFT code (80 atoms): 540 s on 8 vCPUs (Intel Xeon).", "HSE06 single point of a reference in our DFT code, 2 runs (1 to 2 atoms): 15 to 32 s each on 8 vCPUs (AMD EPYC).", "r²SCAN single point, with a search for lower states, in our DFT code, 6 runs (80 atoms): 51 to 366 s each on 8 vCPUs (Intel Xeon).", "r²SCAN single point of a reference in our DFT code, 2 runs (1 to 2 atoms): 7 to 11 s each on 8 vCPUs (Intel Xeon).", "G₀W₀ of the host in our DFT code (80 atoms): 156 s on 16 vCPUs (Intel Xeon).", "G₀W₀ of a doped supercell in our DFT code, 2 runs (80 atoms): 55 to 108 s each on 16 vCPUs (AMD EPYC, Intel Xeon)."]}